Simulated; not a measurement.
{"formula": "TmCrB4", "space_group": "Pbam", "property": "orbital make-up of the electronic states", "method": {"name": "r²SCAN, with Löwdin's projections of the states", "program": "our DFT code", "known_error": "In our tests on 61 crystals, our DFT code and VASP agreed within 0.05 eV on a centre and 1 point on a share nine times in ten, but another choice of orbitals often changes a share by 10 to 60% of itself, and typically moves a centre by 0.1 eV, or by 0.3 for an early metal's d and 0.7 for a metal's p."}, "notes": ["Our DFT code projects the states on free atoms' orbitals, made orthogonal by Löwdin's method, and our own script averages over energy, so counts and shares are approximate.", "A shell's centre is the mean energy of the middle 80% of its filled states, over all its element's atoms, and its marks are the means around their 10% and 90% points. Its count includes its share of the bonds, so a formally empty shell has one too.", "Energies are from the Fermi level, and states are counted down to −17 eV. A shell may have gaps between its marks, so its centre is a mean and needn't be a level. Weight in a distant band can pull a mark far out, and the centre too.", "Densities of states are of both spins, and are converged to about 5%, except beside narrow peaks and in dips. Those at the Fermi level are averaged over about 0.1 eV, so beside a steep edge they take in its tail.", "The rest of the states lies in shells that aren't named, such as most elements' outer s, or in no orbital, as between the atoms. Most metals' empty p shells aren't projected on, so their neighbours' counts and shares take in part of that weight.", "The d shell of Tm is wide enough to take in part of the neighbours' states, so its weight in the filled states and at the Fermi level can be too high.", "The remaining notes are on the crystal's structure and ground state.", "Tm is calculated as trivalent, with its 4f electrons held in the core, so their moment and levels are left out. Its PAW file is pslibrary's, regenerated with an added f projector that was set by agreement with VASP.", "r²SCAN can give a metal moments that are too large, or that the real one lacks, and can choose the wrong order."], "structure": {"cell": {"a": 5.893, "b": 11.392, "c": 3.412}, "sites": [["Tm", "4g", 0.1246, 0.1511, 0], ["Cr", "4g", 0.1269, 0.4171, 0], ["B", "4h", 0.0247, 0.692, 0.5], ["B", "4h", 0.1138, 0.5471, 0.5], ["B", "4h", 0.1363, 0.968, 0.5], ["B", "4h", 0.216, 0.815, 0.5]], "relaxed_in": "r²SCAN", "starting_structure": "a calculated one from the Materials Project"}, "values": {"filled_shells": {"Tm 5d": {"electrons_per_atom": 2.1, "centre_eV": -4.21, "lower_mark_eV": -10.0, "upper_mark_eV": -1.1}, "Cr 3d": {"electrons_per_atom": 5.0, "centre_eV": -2.66, "lower_mark_eV": -6.5, "upper_mark_eV": -1.0}, "B 2p": {"electrons_per_atom": 2.5, "centre_eV": -4.55, "lower_mark_eV": -9.4, "upper_mark_eV": -1.9}}, "states_at_the_fermi_level_per_eV_per_atom": 0.034, "mean_states_per_eV_per_atom_in_ranges_from_the_fermi_level": {"−1.5 to 0 eV": 0.24, "−0.3 to 0 eV": 0.071, "0 to 0.3 eV": 0.05, "0 to 1.5 eV": 0.31}, "shares_at_the_fermi_level_percent": {"Cr 3d": 43, "Tm 5d": 33, "B 2p": 20, "the rest": 4}, "states_at_the_fermi_level_per_eV_per_atom_of_its_element": {"Tm 5d": 0.066, "Cr 3d": 0.087, "B 2p": 0.01}}, "ground_state": {"method": "r²SCAN", "program": "our DFT code", "energy_above_hull_meV_per_atom": 0, "magnetic_order_without_4f_moments": "antiferromagnetic"}, "notes_on_the_results": {"notes": ["Within 1.5 eV of the Fermi level the density of states, per eV and atom and averaged over about 0.1 eV, is highest (0.64) at +1.45 eV. Within 1.5 eV of the Fermi level it is lowest (0.029) at +0.05 eV."]}, "run_times": {"this_property": ["Our DFT code, r²SCAN single point with density of states (24 atoms, 180 k-points, 1,254-point k-mesh for the density of states, spin-polarised): 2.7 min on 16 vCPUs (AMD EPYC)."]}}